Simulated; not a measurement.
{"formula": "RbInMo2O8", "space_group": "Pnma", "property": "refractive index and optical absorption", "method": {"name": "r²SCAN by independent particles, moved to HSE06's gap, without excitons, local fields, phonons or spin–orbit coupling", "program": "dft", "known_error": "In our tests on 54 crystals with direct gaps over 1.2 eV, it missed the refractive index measured below the gap by 3% on average, while Abbe numbers were about a quarter too high, and absorption near the edge was often only half the measured."}, "notes": ["The onsets share the error of HSE06's gap. In our tests on 35 oxides of early transition metals to which it gave over 4 eV, HSE06's gap was always wider than the measured one, mostly an edge of absorption, by 1.0 eV on average.", "Coordinates of k are in the reciprocal axes of the conventional cell.", "The remaining notes are on the crystal's structure and ground state.", "In a wide-gap oxide of Ti, V, Nb, Ta, Mo or W, the gap in r²SCAN is typically 0 to 15% below the measured edge of absorption, by our tests."], "values": {"refractive_index_at_long_wavelengths": 1.88, "electronic_permittivity": 3.54, "refractive_index_at_589_nm": 1.92, "refractive_index_at_589_nm_by_polarisation": {"along a": 1.94, "along b": 1.9, "along c": 1.93}, "birefringence_at_long_wavelengths": 0.037, "birefringence_at_589_nm": 0.04, "abbe_number": 31, "onset_of_direct_absorption_at_1_per_μm_eV": 5.44, "onset_above_band_gap_eV": 0.06, "onset_of_direct_absorption_at_10_per_μm_eV": 5.7, "direct_absorption_at_589_nm_per_μm": 0, "efficiency_of_an_ideal_solar_cell_0.5_μm_thick_by_direct_absorption_percent": 0.0}, "structure": {"cell": {"a": 15.217, "b": 5.863, "c": 8.978}, "sites": [["Rb", "4c", 0.1236, 0.25, 0.0486], ["In", "4c", 0.3871, 0.25, 0.1889], ["Mo", "4c", 0.2163, 0.25, 0.4927], ["Mo", "4c", 0.4663, 0.25, 0.7871], ["O", "4c", 0.1348, 0.25, 0.3615], ["O", "4c", 0.3195, 0.25, 0.3968], ["O", "4c", 0.3651, 0.25, 0.7022], ["O", "4c", 0.4568, 0.25, 0.9828], ["O", "8d", 0.0266, 0.0068, 0.7788], ["O", "8d", 0.2028, 0.502, 0.602]], "relaxed_in": "r²SCAN", "starting_structure": "a measured one from the Crystallography Open Database"}, "ground_state": {"method": "r²SCAN", "program": "dft", "energy_above_hull_meV_per_atom": 0, "magnetic_order": "none"}, "notes_on_the_results": {"notes": ["Every transition is moved up by 1.06 eV, which makes the least direct gap 5.39 eV, as in HSE06. That is also its band gap.", "The transition across r²SCAN's least direct gap, at the zone-boundary point k = (0, 0.5, 0), is weak: its Kane energy 2|p|²/m is 0.01 eV, as a mean over polarisations (0.00 along a, 0.00 along b and 0.03 along c). Several states lie at each end, and the Kane energy is summed over those at one end. The first transition at that point whose mean Kane energy is 1 eV or more lies 0.49 eV higher.", "Some polarisation reaches 1 per μm at 5.41 eV, and at 5.54 eV all of them do, a spread of 0.13 eV. By axis, it is first reached at 5.41 eV along a, 5.54 eV along b and 5.50 eV along c.", "Up to 12 eV, the mean ε₂, smoothed by 0.1 eV, has peaks of 5.9 at 6.2 eV and 5.0 at 8.8 eV."]}, "run_times": {"this_property": ["HSE06 single point with band energies (48 atoms, 8 k-points, bands at 5 k-points): 34 s on 32 vCPUs (AMD EPYC).", "r²SCAN single point with independent-particle optics (48 atoms, 24 k-points, 12-point k-mesh for the optics, 397 bands, k·p interpolation between the k-points): 92 s on 16 vCPUs (AMD EPYC).", "r²SCAN single point with independent-particle optics (48 atoms, 24 k-points, 1 k-point for the optics, 129 empty bands): 40 s on 16 vCPUs (AMD EPYC).", "Together these used 53 vCPU-minutes."]}}